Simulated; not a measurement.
{"formula": "TaIrGa", "space_group": "P-6m2", "property": "plasma frequency and Fermi velocity", "method": {"name": "r²SCAN", "program": "The DFT code and BoltzTraP2 26.3.1", "known_error": "In our tests on 28 metals, its plasma frequencies missed the measured ones by 13% in the median and were mostly too high, most of all in the magnets Fe and FeSn, at 1.7 and 2.6 times the measured."}, "notes": ["BoltzTraP2 interpolated the bands from 324 irreducible k-points. The sums over the Fermi surface are at 300 K, without spin–orbit coupling. The plasma frequency is Drude's, unscreened. All electrons are taken to have one mean free path λ, which isn't calculated. Correlations that make electrons heavier are left out."], "values": {"plasma_frequency_eV": 5.98, "rms_fermi_velocity_1e5_m_per_s": 7.72, "resistivity_times_mean_free_path_1e-16_ohm_m2": 10.7, "lowest_plasma_frequency_eV": 4.97, "highest_plasma_frequency_eV": 7.61, "resistivity_times_mean_free_path_along_best_axis_1e-16_ohm_m2": 6.33, "resistivity_times_mean_free_path_along_worst_axis_1e-16_ohm_m2": 16.5}, "structure": {"cell": {"a": 4.321, "c": 2.845}, "sites": [["Ta", "1a", 0, 0, 0], ["Ir", "1d", "1/3", "2/3", 0.5], ["Ga", "1f", "2/3", "1/3", 0.5]], "relaxed_in": "r²SCAN", "starting_structure": "a calculated one from the Alexandria database"}, "ground_state": {"method": "r²SCAN", "program": "dft", "energy_above_hull_meV_per_atom": 28, "magnetic_order": "none"}, "notes_on_the_results": {"notes": ["The plasma frequency is 4.97 eV in the ab plane and 7.61 along c, with a root mean square of 5.98. On their own k-mesh, these sums have 0.35 states per eV and atom at the Fermi level.", "The resistivity times λ is 16.5 × 10⁻¹⁶ Ω m² in the ab plane and 6.33 along c, with a harmonic mean of 10.7.", "The remaining notes are on the crystal's structure and ground state.", "The crystal lies 28 meV per atom above another structure of this formula, one from OQMD in space group P-62m."]}, "run_times": {"this_property": ["r²SCAN single point with band energies, 3 runs (3 atoms, 1,134 k-points): from 9 s (bands at 144 k-points) to 13 s (bands at 320 k-points) on 4 vCPUs (AMD EPYC), summing to 31 s.", "BoltzTraP2, band interpolation and Boltzmann transport, 2 runs (3 atoms, 4 bands): 11 s (324 irreducible k-points) and 12 s (144 irreducible k-points) on 4 vCPUs (AMD EPYC).", "Together these used 3.6 vCPU-minutes."]}}